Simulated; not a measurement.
{"formula": "Tl4U3PuSe8", "space_group": "R-3m", "property": "electric field gradients and quadrupole couplings", "method": {"name": "r²SCAN+rVV10", "program": "dft", "known_error": "In our tests on 74 crystals, none a known magnet or with a U, 83 quadrupole couplings lay typically 10% from the measured ones, but small ones can be far off, and in four salts with nearly degenerate d orbitals Fe's Mössbauer splittings were mostly 1.6 to 3 times too large."}, "notes": ["Spin–orbit coupling is left out, which can move the gradients at and beside Tl, U and Pu. In our tests it moved some heavy elements' by next to nothing, and Bi's in Bi₂Se₃ by over half.", "The gradients are those of the magnetic state, whose order, uneven filling of the orbitals or slight distortion can give a site a gradient or an asymmetry that the structure's symmetry forbids.", "The remaining notes are on the crystal's structure and ground state.", "A partly filled 5f shell has several states in r²SCAN, and a calculation can end in one that is up to 0.1 eV per atom above the lowest, with another gap and another ranking of the magnetic orders.", "The ground state's moments on uranium and plutonium are the spins alone, without the orbital moments that spin–orbit coupling brings. The real moments on uranium and plutonium, and their order, may be quite different, or they may vanish.", "r²SCAN puts the filled 5f levels of uranium and plutonium too high and the empty ones too low, which can close a gap, and then makes its magnetic order unreliable.", "r²SCAN+rVV10 can give a metal moments that are too large, or that the real one lacks, and can choose the wrong order."], "caution": "Some of these results are doubtful; see the notes after them.", "structure": {"cell": {"a": 8.49, "c": 23.06}, "sites": [["Tl", "3a", 0, 0, 0], ["Tl", "9e", 0.5, 0, 0], ["U", "9d", 0.5, 0, 0.5], ["Pu", "3b", 0, 0, 0.5], ["Se", "6c", 0, 0, 0.2374], ["Se", "18h", 0.1659, 0.8341, 0.0966]], "relaxed_in": "r²SCAN+rVV10", "starting_structure": "a calculated one from the Alexandria database"}, "values": {"sites": null}, "ground_state": {"method": "r²SCAN+rVV10", "program": "dft", "energy_above_hull_meV_per_atom": 4, "magnetic_order": "ferromagnetic", "kind_of_order_is_decided_in_this_method": false}, "notes_on_the_results": {"notes": ["The gradients are for atoms at rest. Vzz is the tensor's principal value of largest size, in 10²¹ V/m², and η its asymmetry. A site's number counts its element's sites in the structure's order. None is given as a value, since a gradient at Se didn't settle.", "At Se1, Vzz = +3.05 along c and η = 0.21. A coarser mesh of k-points changes it by 19%.", "The gradient at Se2 didn't settle, since its Vzz of about +3.11 changes by 1.08 on a coarser mesh of k-points.", "By Löwdin's projections, Se1's p orbital along the axis of Vzz holds 1.49 electrons, and the two across it 1.52 each on average. These counts move charge from anions to cations, so they compare only between sites with like neighbours, and to about 0.03 electron. In our tests an imbalance of under 0.2 electron followed the gradient poorly.", "Vzz at other sites: Tl1 −3.92, Tl2 −4.65 to −3.75, U +6.49 to +8.44, Pu +7.36. Vzz at Tl is unsure, since it changes much with the k-points. Vzz at U and Pu is unsure, since the f shell may be partly filled, and this calculation can't be relied on for which of its orbitals are filled.", "At another element's site that isn't called unsure, a coarser mesh of k-points may change the gradient by up to a quarter, or by 0.04 × 10²¹ V/m² where it is small.", "The remaining notes are on the crystal's structure and ground state.", "A distortion to a lower symmetry strains the crystal by up to 0.3%, which is averaged out in the structure that is given."]}, "run_times": {"this_property": ["r²SCAN+rVV10 single point with electric field gradients, with its SCF unconverged, 3 runs (16 atoms, spin-polarised): from 8.1 min (192 k-points) to 30 min (400 k-points) on 16 vCPUs, summing to 51 min.", "r²SCAN+rVV10 single point with electric field gradients, 2 runs (16 atoms, spin-polarised): 13 min (192 k-points) and 49 min (400 k-points) on 32 vCPUs (Intel Xeon).", "r²SCAN+rVV10 single point, with its SCF unconverged (16 atoms, 8×8×8 k-mesh, spin-polarised): 14 min on 16 vCPUs (AMD EPYC).", "r²SCAN+rVV10 single point (16 atoms, 8×8×8 k-mesh, spin-polarised): 41 min on 32 vCPUs (Intel Xeon).", "Together these used 72 vCPU-hours."]}}